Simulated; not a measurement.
{"formula": "Ba2NbWN5", "space_group": "Cmc2_1", "property": "effective masses", "method": {"name": "r²SCAN without spin–orbit coupling or phonons, as the bare bands' conductivity masses, averaged over each edge's carriers at 300 K", "program": "The DFT code and BoltzTraP2 26.3.1", "known_error": "In our tests against HSE06 with spin–orbit coupling, r²SCAN's mean masses were 8% off for the electrons of 12 semiconductors and 13% off for the holes of nine, which were mostly too light."}, "notes": ["A carrier's mass is the harmonic mean over directions.", "The distance to the next band is the least at one k-point, among the states within 0.1 eV of the edge.", "Spin–orbit coupling on its heavy atoms can change the masses markedly.", "Coordinates of k are in the reciprocal axes of the conventional cell.", "The remaining notes are on the crystal's structure and ground state.", "The gap in r²SCAN is typically 20 to 30% too narrow, by our tests."], "structure": {"cell": {"a": 3.374, "b": 15.657, "c": 11.48}, "sites": [["Ba", "4a", 0, 0.1148, 0], ["Ba", "4a", 0, 0.1362, 0.3577], ["Nb", "4a", 0, 0.2155, 0.6429], ["W", "4a", 0, 0.4423, 0.2332], ["N", "4a", 0, 0.0366, 0.6557], ["N", "4a", 0, 0.2919, 0.0411], ["N", "4a", 0, 0.328, 0.2787], ["N", "4a", 0, 0.329, 0.6733], ["N", "4a", 0, 0.498, 0.3684]], "relaxed_in": "r²SCAN", "starting_structure": "a calculated one from the Alexandria database"}, "values": {"electron_mass_mₑ": 1.2, "electron_masses_by_direction_mₑ": {"along a": 0.45, "along c": 4.2, "along b": 10}, "electron_density_of_states_mass_mₑ": 3.0, "effective_density_of_conduction_states_at_300_K_per_cm3": 1.3e+20, "conduction_bottom_at": "zone-boundary point k = (0.5, 0.5, 0)", "distance_to_the_next_conduction_band_eV": 0.0, "hole_mass_mₑ": 2.3, "hole_masses_by_direction_mₑ": {"along c": 1.6, "along a": 2.2, "along b": 4.3}, "hole_density_of_states_mass_mₑ": 3.7, "effective_density_of_valence_states_at_300_K_per_cm3": 1.8e+20, "valence_top_at": "near k = (0.3, 1, 0)", "distance_to_the_next_valence_band_eV": 0.1}, "ground_state": {"method": "r²SCAN", "program": "dft", "energy_above_hull_meV_per_atom": 32, "magnetic_order": "none"}, "run_times": {"this_property": ["r²SCAN single point with band energies, 6 runs (18 atoms, 40 k-points): from 11 s (bands at 48 k-points) to 35 s (bands at 320 k-points) on 16 vCPUs (AMD EPYC), summing to 2.5 min.", "r²SCAN single point with band energies (18 atoms, 40 k-points, bands at 1 k-point): 13 s on 4 vCPUs (AMD EPYC).", "BoltzTraP2, band interpolation and Boltzmann transport (18 atoms, 8 bands, 784 irreducible k-points): 22 s on 4 vCPUs (AMD EPYC).", "Together these used 43 vCPU-minutes."]}}